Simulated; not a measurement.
{"formula": "Nb2Ir2InSb", "space_group": "I-42d", "property": "Seebeck coefficient against doping and temperature", "of": {"carriers": "electrons"}, "method": {"name": "Boltzmann equation at a constant relaxation time, on HSE06's bands with spin–orbit coupling, as our own script fitted them to its levels and r²SCAN's", "program": "The DFT code and BoltzTraP2 26.3.1", "known_error": "In our tests on 16 doped crystals with gaps under 1 eV in r²SCAN, it missed 66 measured coefficients by 20 μV/K in the median, and nine in ten by under 70."}, "notes": ["BoltzTraP2 interpolated the bands from 112 k-points that symmetry leaves distinct, and misses further points near the edges by about 2 meV.", "In an intermetallic compound of a transition metal, HSE06 can make the gap far too wide.", "Each mass is that of one parabolic band with as many electrons and the same conductivity or Seebeck coefficient. Those are of the electrons alone, and count the undoped crystal's own among them.", "The values without an axis are for grains of all orientations side by side.", "While one sign of carrier conducts, the coefficient depends on how the relaxation time changes with energy, and not on its length. The second set of values has scattering in proportion to the density of states, which in doped crystals missed measurements by more, nearly always falling short, and sometimes had the wrong sign.", "The highest power factor is sought among the dopings of 10¹⁷ to 10²¹ per cm³ that give the coefficient the carriers' own sign, and leave the Fermi level within 0.5 eV of the gap.", "Doping only moves the Fermi level in the static crystal's bands, which is crude at 10²¹ per cm³. Phonon drag and polarons are left out, and whether the crystal can be so doped or so heated isn't calculated.", "The remaining notes are on the crystal's structure and ground state.", "In an intermetallic compound, boride, carbide or silicide of a transition metal, the gap in r²SCAN can be too wide as well as too narrow."], "caution": "Some of these results are doubtful; see the notes after them.", "values": {"net_doping_per_cm3": [1e+18, 1e+19, 1e+20, 1e+21], "seebeck_coefficient_microvolt_per_K": {"300 K": [-443, -254, -100, -21], "600 K": [-547, -351, -169, -47], "900 K": [-575, -409, -220, -76]}, "seebeck_coefficient_with_scattering_by_density_of_states_microvolt_per_K": {"300 K": [-343, -169, -56, 10], "600 K": [-465, -272, -106, 14], "900 K": [-505, -332, -148, 1]}, "seebeck_coefficient_by_axis_microvolt_per_K": {"a": {"300 K": [-434, -247, -97, -26], "600 K": [-543, -348, -169, -53], "900 K": [-569, -409, -222, -81]}, "c": {"300 K": [-468, -274, -104, -7], "600 K": [-556, -358, -171, -31], "900 K": [-588, -408, -216, -63]}}, "conductivity_over_relaxation_time_1e18_per_ohm_m_s": {"300 K": [0.079, 0.78, 7.1, 40], "600 K": [0.07, 0.69, 6.4, 37], "900 K": [0.061, 0.58, 5.4, 33]}, "conductivity_over_relaxation_time_by_axis_1e18_per_ohm_m_s": {"a": {"300 K": [0.088, 0.85, 7.5, 44], "600 K": [0.074, 0.73, 6.7, 41], "900 K": [0.065, 0.61, 5.7, 36]}, "c": {"300 K": [0.061, 0.63, 6.5, 32], "600 K": [0.061, 0.61, 5.9, 30], "900 K": [0.054, 0.52, 4.9, 27]}}, "undoped_seebeck_coefficient_microvolt_per_K": {"600 K": -134, "900 K": -152}, "undoped_seebeck_coefficient_with_scattering_by_density_of_states_microvolt_per_K": {"600 K": -204, "900 K": -204}, "undoped_seebeck_coefficient_by_axis_microvolt_per_K": {"a": {"600 K": -30, "900 K": -81}, "c": {"600 K": -494, "900 K": -380}}, "undoped_conductivity_over_relaxation_time_1e18_per_ohm_m_s": {"600 K": 0.00035, "900 K": 0.017}, "undoped_conductivity_over_relaxation_time_by_axis_1e18_per_ohm_m_s": {"a": {"600 K": 0.00041, "900 K": 0.02}, "c": {"600 K": 0.00024, "900 K": 0.012}}, "undoped_carriers_of_each_sign_per_cm3": {"600 K": 2800000000000000.0, "900 K": 1.8e+17}, "fermi_level_above_the_conduction_band_bottom_eV": {"300 K": [-0.06, 0.01, 0.11, 0.37], "600 K": [-0.19, -0.06, 0.08, 0.35], "900 K": [-0.34, -0.16, 0.03, 0.31]}, "conductivity_mass_in_electron_masses": {"300 K": [0.36, 0.36, 0.39, 0.7], "600 K": [0.4, 0.41, 0.44, 0.75], "900 K": [0.48, 0.49, 0.52, 0.85]}, "seebeck_mass_in_electron_masses": {"300 K": [0.67, 0.7, 0.77, 0.7], "600 K": [0.76, 0.76, 0.79, 0.8], "900 K": [0.8, 0.8, 0.82, 0.88]}, "highest_power_factor_over_relaxation_time_1e10_W_per_m_K2_s": {"300 K": 7.4, "600 K": 19, "900 K": 29}, "doping_at_that_power_factor_per_cm3": {"300 K": 6e+19, "600 K": 1e+20, "900 K": 2e+20}, "seebeck_coefficient_at_that_power_factor_microvolt_per_K": {"300 K": -133, "600 K": -148, "900 K": -161}, "gap_of_these_bands_eV": 1.0}, "structure": {"cell": {"a": 6.198, "c": 12.418}, "sites": [["Nb", "8c", 0, 0, 0.2465], ["Ir", "8d", 0.2589, 0.25, 0.125], ["In", "4a", 0, 0, 0], ["Sb", "4b", 0, 0, 0.5]], "relaxed_in": "r²SCAN", "starting_structure": "a calculated one from the Open Quantum Materials Database"}, "ground_state": {"method": "r²SCAN", "program": "dft", "energy_above_hull_meV_per_atom": 0, "magnetic_order": "none"}, "notes_on_the_results": {"notes": ["The bands are r²SCAN's, corrected by a fit to HSE06's own levels at 35 k-points. Near the edges the fit misses a point that is left out of it by about 5 meV, on average.", "The bands have a gap of 1.00 eV, against a gap of 0.56 eV in r²SCAN with spin–orbit coupling. HSE06 was made self-consistent on a thin k-mesh, which can widen a narrow gap by about 0.05 eV.", "Within 0.3 eV of their bottom, the conduction bands have minima at Γ (one valley) and at the zone-boundary point k = (0, 0, 1) (one valley, shared by 2 bands, 0.03 eV higher). Here k is in the reciprocal axes of the conventional cell. Valleys with a barrier of under 15 meV between them count as one.", "The undoped crystal's own electrons and holes change the coefficient by 10 μV/K or more up to 10¹⁸ per cm³ at 900 K, and the second set's often at heavier doping and lower temperature too. Those values hang on the gap, and on giving electrons and holes the same relaxation time.", "The undoped values hang on the gap, and the coefficient above all on the assumption that electrons and holes have the same relaxation time. At 600 K they hold only for a perfect crystal, since a real one's defects can outnumber so few carriers. At 300 K the gap is too wide for the sums to give them."]}, "run_times": {"this_property": ["r²SCAN+SOC single point with band energies, 5 runs (12 atoms, 75 k-points): from 12 s (bands at 3 k-points) to 38 s (bands at 60 k-points) on 16 vCPUs (AMD EPYC), summing to 2.0 min.", "Gaussian-process model of a hybrid's correction to the bands, 3 runs: 2 s each on 4 vCPUs (AMD EPYC), summing to 6 s.", "HSE06+SOC single point with band energies, 3 runs (12 atoms, 16 k-points, light settings): from 2.2 min (bands at 9 k-points) to 3.4 min (bands at 12 k-points) on 16 vCPUs (AMD EPYC), summing to 8.7 min.", "BoltzTraP2, band interpolation and Boltzmann transport (12 atoms, 30 bands, 112 irreducible k-points): 16 s on 4 vCPUs (AMD EPYC).", "BoltzTraP2, band interpolation and search for valleys (12 atoms, 30 bands, 112 irreducible k-points): 7 s on 4 vCPUs (AMD EPYC).", "Together these used 2.9 vCPU-hours."]}}